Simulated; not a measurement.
{"material": "amorphous SiO₂/largely crystalline HfO₂ with an oxide layer of U, at 10.9×10¹⁴ cations/cm²", "family": "thinner and thicker dipole layers between amorphous silica and largely crystalline hafnia", "design": {"dopant": "U", "codopant": null, "share": 50, "cations": 12}, "added_cations_1e14_per_cm2": {"U": 10.88}, "method": "Learned potentials made this structure. NEP89 quenched the two films, and PET-MAD relaxed them, and then, with every mass set to 25 u, melted the middle of the stack at 5000 K, held it at 3200 K for 4.5 ps, cooled it to 1400 K in 9 ps and then to 100 K, and relaxed it. r²SCAN at 500 eV (PAW, Γ point, dipole correction) then relaxed it for up to 12 steps, towards 0.12 eV/Å. Atoms tagged 0 stayed where the potentials put them, and those tagged 2 moved as one body. The undoped stacks' and crystalline oxides' values were calculated beforehand in the DFT code, with the same PAW files. A threshold shift is the vacuum step of a blank, which is the same stack with a layer of HfO₂, less this stack's. The blank's layer has as many cations as this one. What HSE06 adds to the blank is taken from a blank with eight. No cell was tested for whether bonds still join the silica to the hafnia.", "check_against_measurements": "At this dose the method failed its check. With La, Al and Y, mean shifts from the blank were 0.37 V off, where predicting no shift gives 0.29, though the three came out in the measured order. From the stack with no layer, which wasn't the check's zero, they were 0.20 V off. The measured values were interpolated or scaled from other doses, and the other elements and quantities are unchecked at this one. No measured shift was compared for U.", "limits": "There is no silicon channel, gate metal or fixed charge, and the layer was put at the interface by hand. The potentials have no explicit long-range electrostatics. PET-MAD's energies favour large dipoles more than r²SCAN's do, so it probably exaggerates differences between layers. The slab's free faces can set its gap. The melt's height is fixed by an assumed volume for each oxide, which the added thickness mostly repeats.", "note": "This is one small glass. Its step scatters from glass to glass by 0.6 to 1.2 V, depending on the layer, so only the mean of many is a prediction. A state's shares are as the DFT code divides it among the atoms, and another division would give other shares.", "zero_of_the_shifts": "The blank only adds HfO₂ to HfO₂, which should shift nothing, yet its vacuum step lies 0.41 ± 0.05 V from that of the stack with no layer, for an unknown cause. So the zero of these shifts is unsure by about that much, and those from the blank were mostly more negative than the measured ones. This layer's mean shift is negative from the blank and positive from the stack with no layer, so the calculation doesn't show which way it moves a threshold.", "threshold_shift_of_all_cells_V": {"mean": -0.301, "standard_error": 0.068, "cells": 117, "mean_from_the_stack_with_no_layer": 0.096}, "left_out_of_the_mean_because": "the gap was under 0.2 eV", "r2SCAN": {"vacuum_step_hafnia_less_silica_eV": 0.344, "slab_gap_eV": 0.064, "highest_filled_state_shares": {"O": 0.96, "Si": 0.0, "Hf": 0.04, "U": 0.0}, "lowest_empty_state_shares": {"O": 0.12, "Si": 0.0, "Hf": 0.0, "U": 0.87}, "threshold_shift_V": -2.203, "largest_force_left_eV_per_angstrom": 0.436, "dopants": {"U": {"effective_coordination_number": 4.61, "oxygen_bond_angstrom": 2.013, "share_of_its_oxygens_on_Si": 0.31, "share_of_its_oxygens_on_Hf": 0.37}}, "Si_O_Si_bridges": 39, "oxygens_on_one_Si": 18, "O_O_bonds": 0}, "structure_from_the_learned_potentials": {"cell_angstrom": [10.5, 10.5, 33.0], "elements": "O Si O O O O Si O O O Si O O Si O O Si Si Si O O Si O O O Si Si O Si O O O Si O O Si Si O O Si O Si O Si O O O O Si Si O O Si O O Si O O Si O O O O O O O Si O O O Si O O O Hf O O O O O Hf O O Hf O O Hf O O O Hf O O O Hf O O O Hf O Hf O O O O O O O O O O O Hf O O Hf Hf Hf O O Hf O O Hf Hf Hf Hf Hf Hf Hf O O O Hf Hf Hf O O O O O O Hf O O O U U O O O O O O O O U O O U O O U O O U O O O U O O O U O U U O O O O U O O O O O O O O O U", "tags": "010010001011001101110100101100110100100110001000000100100001011101101111112212221112112212212112212111222112122222112122222121222111111121111212111111111111111111111111111111111111111111111111", "positions_angstrom": [[7.891, 5.193, 6.625], [9.27, 2.974, 9.843], [6.822, 0.282, 8.355], [1.609, 0.13, 8.305], [9.615, 8.726, 9.998], [0.536, 1.276, 6.184], [8.693, 3.921, 7.289], [8.406, 7.182, 8.326], [3.06, 3.491, 15.929], [0.491, 7.145, 8.218], [7.91, 6.741, 13.114], [7.91, 2.144, 10.083], [2.058, 3.404, 5.675], [9.74, 7.282, 9.265], [6.481, 6.279, 12.483], [7.04, 8.836, 10.16], [4.563, 2.6, 8.564], [5.038, 5.943, 11.878], [1.147, 6.451, 11.27], [8.494, 0.07, 11.521], [5.439, 8.671, 8.058], [8.611, 7.303, 16.151], [3.94, 5.146, 5.536], [1.858, 6.798, 5.946], [1.463, 5.058, 12.069], [4.308, 0.776, 6.235], [8.389, 9.051, 11.018], [10.022, 3.541, 11.126], [6.03, 9.64, 9.208], [7.02, 7.79, 6.152], [0.367, 3.926, 17.685], [4.888, 10.165, 10.366], [7.302, 1.797, 8.621], [10.226, 6.301, 10.474], [4.41, 7.724, 5.79], [0.564, 7.515, 6.622], [4.425, 10.441, 11.941], [9.622, 7.086, 5.994], [4.414, 2.258, 5.486], [6.406, 0.07, 14.258], [0.051, 0.274, 12.964], [1.221, 1.483, 9.108], [6.127, 2.892, 8.661], [3.434, 6.524, 6.272], [3.272, 6.092, 23.93], [3.928, 3.719, 7.609], [5.436, 10.142, 5.878], [4.317, 1.161, 7.826], [8.194, 6.815, 6.746], [3.628, 3.622, 6.02], [8.135, 2.38, 7.337], [7.712, 1.464, 16.288], [0.884, 2.815, 6.604], [3.536, 6.479, 7.882], [1.826, 1.69, 10.567], [1.424, 10.497, 6.683], [8.848, 4.271, 8.85], [2.868, 0.084, 5.947], [5.616, 8.594, 6.441], [8.912, 2.284, 13.182], [0.703, 9.109, 6.365], [2.3, 6.997, 10.257], [8.898, 5.463, 12.95], [3.903, 1.458, 12.375], [10.112, 3.799, 6.516], [4.214, 2.402, 10.085], [3.416, 6.096, 9.47], [1.507, 2.741, 8.12], [4.844, 6.275, 10.279], [0.162, 10.435, 17.996], [8.976, 0.682, 12.945], [8.439, 0.852, 21.373], [1.437, 9.219, 14.674], [1.681, 0.421, 21.692], [10.144, 0.642, 25.984], [8.396, 10.026, 25.698], [9.367, 8.763, 22.76], [6.644, 9.704, 27.509], [8.395, 7.302, 25.505], [8.392, 2.053, 25.498], [1.36, 0.719, 19.61], [6.303, 6.072, 19.579], [2.498, 4.776, 18.813], [4.893, 8.557, 27.086], [10.082, 5.955, 23.857], [0.731, 1.491, 15.29], [1.392, 8.558, 27.09], [1.392, 4.78, 25.7], [5.204, 8.843, 18.022], [4.893, 10.027, 25.695], [8.393, 3.304, 27.084], [2.3, 6.175, 15.577], [8.394, 4.778, 25.698], [4.845, 4.152, 20.526], [8.369, 10.406, 23.056], [3.144, 2.011, 27.454], [3.148, 7.263, 27.462], [6.503, 1.736, 19.423], [6.643, 5.891, 25.989], [3.103, 1.156, 23.866], [2.337, 8.912, 21.601], [8.782, 8.858, 16.613], [4.891, 4.779, 25.699], [6.64, 7.263, 27.457], [6.642, 2.012, 27.452], [10.095, 0.814, 23.81], [4.904, 3.447, 17.945], [4.889, 7.304, 25.502], [5.879, 1.637, 14.412], [4.891, 2.053, 25.498], [10.14, 2.01, 27.457], [1.393, 10.028, 25.697], [3.143, 0.642, 25.983], [1.39, 7.306, 25.508], [0.184, 2.237, 20.345], [8.458, 7.153, 23.328], [8.395, 8.556, 27.088], [4.984, 1.707, 23.326], [3.142, 9.704, 27.51], [1.39, 2.055, 25.5], [4.892, 3.304, 27.084], [10.145, 9.703, 27.513], [10.14, 7.261, 27.466], [1.523, 5.774, 23.133], [10.143, 5.894, 25.992], [1.291, 1.726, 23.217], [1.391, 3.306, 27.086], [6.645, 0.641, 25.982], [3.142, 5.894, 25.991], [1.234, 4.056, 20.308], [9.903, 4.795, 20.184], [1.174, 9.241, 19.91], [6.633, 0.744, 23.842], [8.383, 6.029, 19.654], [6.216, 4.94, 22.045], [5.083, 7.659, 23.455], [6.642, 4.452, 27.512], [6.616, 6.008, 23.825], [6.861, 8.604, 23.316], [4.661, 1.283, 21.359], [1.244, 3.607, 22.541], [10.142, 4.451, 27.514], [6.237, 5.125, 17.648], [3.141, 4.452, 27.514], [7.677, 3.52, 21.518], [5.68, 10.022, 12.898], [1.76, 0.698, 14.026], [2.632, 7.83, 13.859], [0.165, 4.37, 14.889], [9.357, 7.682, 19.186], [3.426, 0.724, 15.486], [2.893, 4.597, 9.865], [10.152, 6.774, 16.302], [4.556, 4.402, 12.166], [8.01, 10.487, 14.031], [7.679, 6.454, 17.195], [4.582, 2.133, 19.554], [4.946, 6.506, 21.797], [7.975, 6.204, 21.616], [0.343, 8.477, 18.032], [1.641, 2.729, 13.08], [8.415, 8.006, 12.244], [7.547, 0.144, 17.467], [2.27, 8.913, 17.114], [3.088, 9.676, 12.579], [3.003, 3.206, 11.451], [1.094, 7.506, 12.526], [3.943, 6.817, 12.698], [4.007, 8.319, 15.044], [10.256, 3.913, 13.11], [2.611, 2.479, 19.95], [3.2, 0.417, 18.745], [10.118, 1.71, 9.249], [3.991, 6.042, 19.827], [7.912, 7.148, 14.676], [1.361, 5.104, 16.765], [4.071, 9.77, 16.95], [5.378, 3.558, 23.14], [6.004, 4.248, 15.77], [4.484, 6.118, 17.843], [3.383, 7.885, 20.126], [8.483, 2.562, 20.078], [2.332, 5.491, 21.238], [6.114, 9.803, 15.643], [5.252, 1.06, 17.291], [8.954, 1.642, 18.539], [1.295, 7.58, 22.429], [7.532, 9.642, 18.914], [1.193, 6.795, 18.313], [3.891, 9.051, 22.827], [7.766, 4.209, 18.72], [4.788, 2.668, 15.8]]}, "structure_after_r2SCAN": {"cell_angstrom": [10.5, 10.5, 33.0], "elements": "O Si O O O O Si O O O Si O O Si O O Si Si Si O O Si O O O Si Si O Si O O O Si O O Si Si O O Si O Si O Si O O O O Si Si O O Si O O Si O O Si O O O O O O O Si O O O Si O O O Hf O O O O O Hf O O Hf O O Hf O O O Hf O O O Hf O O O Hf O Hf O O O O O O O O O O O Hf O O Hf Hf Hf O O Hf O O Hf Hf Hf Hf Hf Hf Hf O O O Hf Hf Hf O O O O O O Hf O O O U U O O O O O O O O U O O U O O U O O U O O O U O O O U O U U O O O O U O O O O O O O O O U", "tags": "010010001011001101110100101100110100100110001000000100100001011101101111112212221112112212212112212111222112122222112122222121222111111121111212111111111111111111111111111111111111111111111111", "positions_angstrom": [[7.891, 5.193, 6.625], [9.268, 2.978, 9.84], [6.822, 0.282, 8.355], [1.609, 0.13, 8.305], [9.621, 8.733, 9.973], [0.536, 1.276, 6.184], [8.693, 3.921, 7.289], [8.406, 7.182, 8.326], [3.116, 3.636, 15.775], [0.491, 7.145, 8.218], [7.964, 6.741, 13.105], [7.908, 2.155, 10.081], [2.058, 3.404, 5.675], [9.74, 7.282, 9.265], [6.553, 6.233, 12.462], [7.037, 8.822, 10.151], [4.563, 2.6, 8.564], [5.084, 5.976, 11.877], [1.162, 6.46, 11.277], [8.521, 0.074, 11.448], [5.439, 8.671, 8.058], [8.658, 7.292, 16.152], [3.94, 5.146, 5.536], [1.858, 6.798, 5.946], [1.494, 5.04, 12.024], [4.308, 0.776, 6.235], [8.394, 9.046, 10.992], [10.035, 3.569, 11.109], [6.03, 9.64, 9.208], [7.02, 7.79, 6.152], [0.224, 4.032, 17.529], [4.904, 10.177, 10.374], [7.302, 1.797, 8.621], [10.241, 6.319, 10.481], [4.41, 7.724, 5.79], [0.564, 7.515, 6.622], [4.451, 10.461, 11.951], [9.622, 7.086, 5.994], [4.414, 2.258, 5.486], [6.457, 0.167, 14.265], [0.089, 0.35, 12.906], [1.221, 1.483, 9.108], [6.127, 2.892, 8.661], [3.434, 6.524, 6.272], [3.174, 6.382, 23.95], [3.928, 3.719, 7.609], [5.436, 10.142, 5.878], [4.317, 1.161, 7.826], [8.194, 6.815, 6.746], [3.628, 3.622, 6.02], [8.135, 2.38, 7.337], [8.378, 1.409, 15.992], [0.884, 2.815, 6.604], [3.536, 6.479, 7.882], [1.831, 1.724, 10.565], [1.424, 10.497, 6.683], [8.848, 4.271, 8.85], [2.868, 0.084, 5.947], [5.616, 8.594, 6.441], [8.872, 2.286, 13.075], [0.703, 9.109, 6.365], [2.314, 6.997, 10.256], [8.998, 5.497, 12.931], [3.898, 1.471, 12.39], [10.112, 3.799, 6.516], [4.224, 2.392, 10.093], [3.446, 6.125, 9.47], [1.507, 2.741, 8.12], [4.873, 6.307, 10.274], [-0.093, 10.643, 18.124], [8.995, 0.678, 12.876], [8.289, 1.148, 21.435], [1.462, 9.311, 14.608], [1.491, 0.69, 21.71], [10.043, 0.931, 26.027], [8.295, 10.314, 25.74], [9.249, 9.044, 22.762], [6.543, 9.992, 27.552], [8.294, 7.591, 25.548], [8.29, 2.341, 25.541], [1.256, 0.979, 19.635], [6.166, 6.414, 19.568], [2.27, 4.841, 18.797], [4.792, 8.845, 27.13], [9.984, 6.252, 23.878], [0.822, 1.521, 15.196], [1.291, 8.847, 27.133], [1.291, 5.068, 25.743], [4.912, 8.943, 18.118], [4.792, 10.316, 25.738], [8.292, 3.592, 27.127], [2.286, 6.3, 15.505], [8.293, 5.066, 25.741], [4.695, 4.489, 20.521], [8.256, 10.673, 23.14], [3.043, 2.3, 27.497], [3.047, 7.551, 27.505], [6.271, 2.038, 19.665], [6.542, 6.18, 26.032], [2.978, 1.416, 23.897], [2.26, 9.239, 21.687], [9.01, 8.854, 16.498], [4.79, 5.067, 25.742], [6.539, 7.552, 27.5], [6.541, 2.3, 27.495], [9.988, 1.085, 23.847], [4.841, 3.615, 17.902], [4.788, 7.592, 25.545], [6.0, 1.736, 14.451], [4.79, 2.341, 25.541], [10.038, 2.299, 27.5], [1.292, 10.316, 25.74], [3.042, 0.931, 26.026], [1.289, 7.594, 25.551], [0.01, 2.469, 20.238], [8.367, 7.44, 23.376], [8.294, 8.844, 27.131], [4.864, 1.987, 23.421], [3.041, 9.993, 27.553], [1.288, 2.344, 25.543], [4.791, 3.592, 27.127], [10.044, 9.991, 27.556], [10.039, 7.549, 27.509], [1.419, 6.102, 23.171], [10.042, 6.182, 26.035], [1.172, 2.01, 23.304], [1.29, 3.594, 27.129], [6.544, 0.929, 26.025], [3.041, 6.182, 26.034], [1.08, 4.286, 20.398], [9.763, 5.029, 20.151], [1.254, 9.48, 19.846], [6.521, 1.035, 23.876], [8.275, 6.311, 19.682], [6.141, 5.225, 22.131], [4.987, 7.948, 23.522], [6.541, 4.74, 27.555], [6.522, 6.276, 23.851], [6.762, 8.886, 23.4], [4.483, 1.512, 21.463], [1.116, 3.867, 22.553], [10.041, 4.739, 27.557], [6.109, 5.376, 17.683], [3.04, 4.74, 27.557], [7.614, 3.829, 21.628], [5.68, 10.091, 12.932], [1.844, 0.716, 13.945], [2.666, 7.817, 13.912], [0.242, 4.379, 14.796], [9.455, 7.835, 19.16], [3.498, 0.866, 15.508], [2.952, 4.604, 9.847], [10.112, 6.591, 16.353], [4.565, 4.44, 12.156], [8.032, 10.444, 13.925], [7.601, 6.684, 17.234], [4.414, 2.401, 19.691], [4.861, 6.785, 21.846], [7.877, 6.521, 21.62], [0.4, 8.679, 18.033], [1.706, 2.757, 13.061], [8.438, 8.009, 12.224], [7.901, 0.263, 17.244], [2.174, 9.331, 17.09], [3.104, 9.69, 12.576], [3.013, 3.244, 11.442], [1.147, 7.482, 12.557], [4.04, 6.904, 12.696], [3.992, 8.408, 15.068], [10.25, 3.87, 13.106], [2.47, 2.691, 20.144], [3.148, 0.815, 18.667], [10.121, 1.712, 9.256], [3.908, 6.362, 19.901], [7.967, 7.127, 14.668], [1.382, 5.219, 16.833], [4.107, 10.021, 16.951], [5.22, 3.831, 23.117], [6.077, 4.408, 15.83], [4.287, 6.261, 17.875], [3.373, 8.18, 20.252], [8.315, 2.824, 20.153], [2.14, 5.819, 21.214], [6.216, 9.875, 15.652], [5.486, 1.252, 17.195], [8.632, 1.967, 18.52], [1.204, 7.916, 22.486], [7.422, 9.814, 18.657], [1.425, 7.052, 18.179], [3.807, 9.346, 22.889], [7.558, 4.476, 18.828], [4.858, 2.822, 15.883]]}, "run_times": ["melt and quench of 2 cells with the learned potential PET-MAD, 64 runs (192 atoms): 3,184 to 7,906 s each on 4 vCPUs (AMD EPYC, Intel Xeon).", "r²SCAN relaxation, 128 runs (192 atoms): 1,016 to 10,690 s each on 16 vCPUs (AMD EPYC, Intel Xeon).", "HSE06 single point, 4 runs (192 atoms): 844 to 1,442 s each on 16 vCPUs (AMD EPYC)."]}